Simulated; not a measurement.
{"property": "adsorption energy", "adsorbate": "PH3", "adsorbate_name": "phosphine", "adsorbate_formula": "H3P", "surface": "bare Ru(0001)", "series": ["Adsorption of the hydrides of Si, P, S and Cl on bare Ru(0001), changing the element", "Adsorption of the hydrides of group 15 on bare Ru(0001), changing the element", "Adsorption of the compounds MH3 on bare Ru(0001), changing the central atom M", "Adsorption of PH3 on the close-packed faces of bare metals, changing the metal", "Adsorption of PH3 on the metals, nitrides and oxides that meet in selective deposition, changing the surface", "Adsorption of PH3 on Ru(0001), changing how the surface is ended"], "definition": "The energy of the slab with one adsorbate, less those of the relaxed clean slab and the free adsorbate, so that a negative one means binding. It has no zero-point, thermal or spin–orbit term.", "method": "Plane-wave PAW DFT, with a dipole correction and Gaussian smearing of 0.2 eV, extrapolated to none. r²SCAN+rVV10 relaxed the slabs at a cutoff of 570 eV with a shifted 2×2 mesh, and their energies are single points with a shifted 3×3 mesh. rev-vdW-DF2, vdW-DF2 and RPBE each relaxed the lowest structure and its references again, with no search of its own (so a looser form may be lower in it) and with the slab scaled to its own lattice, at 510 eV (570 for vdW-DF2). The free adsorbate is in a box, at Γ with 0.01 eV of smearing. The DFT code's cutoffs are the middle of a smooth edge, and its single points have its search for lower electronic states. The slab's runs have no spin.", "slab": "The slab was cut from the bulk crystal, with 4 atomic layers. The lowest 2 are held at the bulk's places. Its cell has 64 Ru, and one adsorbate on one side, which is 0.99 per nm².", "search": "The learned potential PET-MAD with D3 and another learned potential proposed poses from 208 starts and 52 further moves. DFT took a few steps in 13 trials, and went on to relax 6. The search was for the whole molecule, and didn't look for its reactions, whose products may lie much lower. Starts were put in contact, so a barrier may lie between the gas and a structure here.", "known_errors": "Against 16 measured energies of NH₃ and small organic molecules on Cu, Ag, Au and Pt, r²SCAN+rVV10 failed our check. It missed them by 0.22 eV on average (31% of their mean), always binding too strongly, and changes between like cases by 0.22 eV (42%). The other methods' errors in the energies were 11% in rev-vdW-DF2, 34% in vdW-DF2 and 55% in RPBE (4 cases). None of those adsorbates had P. Against the RPA on its own structures, on Cu, Ru, Mo and TiN, r²SCAN+rVV10 bound molecules more strongly by 0.42 eV on average (44%, in 38 cases), and atoms and radicals by 0.45 eV (12%, in 17). rev-vdW-DF2 did so by 21% and 13%. In 70 random cases, two searches that were at least as thorough as this one differed by over 0.05 eV in five (by up to 1.2 eV, or about 50%), and in a sixth only one of them found a minimum with the molecule whole. So a lower structure is missed in a few per cent or more. In 25 cases, 1.3 to 2 times the area moved the energy by 0.02 eV on average (1%), and 0.19 at most. On ten metallic faces two more held layers moved CO's and O's energies by 0.06 eV on average (2%), and by 0.13 at most.", "adsorption_energy_eV": {"r²SCAN+rVV10": -1.85, "rev-vdW-DF2": -1.64, "vdW-DF2": -1.14, "RPBE": -1.1}, "agreement": "The 4 functionals agree on the sign. They span 0.75 eV, or 41% of r²SCAN+rVV10's value.", "lower_product_from_another_start": {"about": "So in r²SCAN+rVV10 the whole adsorbate is at best metastable. The barrier to this wasn't calculated and may be high, and other products may lie lower.", "binding": "It is split into P (bonded to the surface's Ru) and 3 × H (bonded to the surface's Ru). Within the adsorbate 3 P–H bonds opened.", "energy_from_the_same_zero_eV": {"r²SCAN+rVV10": -4.32, "rev-vdW-DF2": -3.95, "vdW-DF2": -2.56, "RPBE": -3.17}}, "log10_of_the_desorption_rate_per_s": {"about": "Only an estimate, which takes the binding energy for the barrier. Its prefactor of 1e15 per second is assumed, and could be off by two or three powers of ten. Each 0.1 eV of error in the energy is about another, and r²SCAN+rVV10 mostly binds too strongly, so the true rate is probably higher, and may lie outside the range. A reaction may come first.", "150 °C": {"r²SCAN+rVV10": -7, "range_over_the_functionals": [-7, 2]}, "300 °C": {"r²SCAN+rVV10": -1, "range_over_the_functionals": [-1, 5]}}, "in_r²SCAN+rVV10": {"geometry": {"about": "A bond here is a distance within 0.4 Å of the sum of two covalent radii, or 0.3 Å with H.", "binding": "Its P is bonded to 1 Ru of the surface.", "bonds_to_the_surface": {"adsorbate P (which had bonds to 3 H) to surface Ru": {"ang": [2.28], "bond_index_ICOBI": [0.61]}}, "height_of_its_lowest_P_over_the_outermost_Ru_ang": 2.36, "its_most_changed_bonds_free_and_adsorbed_ang": {"P–H": [[1.419, 1.415], [1.419, 1.415], [1.419, 1.415]]}, "angles_free_and_adsorbed_deg": {"at its bonded P": [[92.8, 92.8, 92.8], [97.6, 97.6, 97.6]]}, "largest_move_in_the_slab_but_for_H_ang": {"Ru": 0.08}, "shortest_distance_to_its_periodic_images_ang": 8.66}, "parts_of_the_energy_eV": {"straining_the_slab": 0.08, "straining_the_adsorbate": 0.04, "joining_the_two_in_those_shapes": -1.97}, "rVV10's_term_within_the_whole_eV": -0.25, "bader_charges_e": {"net_on_the_adsorbate's_atoms": 0.15, "at_its_closest_bonds_before_and_after": {"adsorbate P (which had bonds to 3 H)": [1.52, 1.7], "surface Ru": [-0.06, -0.09]}}, "dipole_of_the_free_adsorbate_debye": 0.64, "work_function_clean_and_covered_eV": [5.15, 4.54], "d_band_centre_of_the_clean_site_from_the_fermi_level_eV": {"Ru": -1.59}, "vibrations": {"about": "Harmonic and unscaled. The slab is fixed but for atoms bonded to the adsorbate (unless 6.5 or more times as heavy as their partner), so some modes are partly the slab's. The zero-point change is with all of it fixed. The adsorbed list has only modes with over 12% of their kinetic energy on the adsorbate. Modes against the surface are rough, and those under 100 cm⁻¹ aren't listed.", "free_per_cm": [2404, 2403, 2392, 1132, 1132, 1000], "adsorbed_per_cm": [2391, 2386, 2385, 1101, 1100, 1013, 539, 538, 343, 137], "change_of_zero_point_energy_on_adsorption_eV": 0.09}, "structure": {"about": "In Å, from the slab's nearest atom, with z along the outward normal.", "cell_ang": [[10.788, 0.0, 0.0], [-5.394, 9.343, 0.0], [0.0, 0.0, 23.0]], "adsorbate": ["P 0.00 0.00 2.28", "H 1.07 -0.61 2.98", "H 0.00 1.23 2.98", "H -1.06 -0.61 2.98"], "nearest_atoms_of_the_slab": ["Ru 0.00 0.00 0.00", "Ru 1.36 2.35 -0.08", "Ru -1.36 2.35 -0.09", "Ru 2.72 0.01 -0.09", "Ru -2.72 0.01 -0.09", "Ru 1.35 -2.36 -0.09", "Ru -1.36 -2.36 -0.09", "Ru 0.00 4.67 -0.08", "Ru 4.04 -2.33 -0.08", "Ru -4.04 -2.33 -0.08"]}}, "as_the_other_functionals_relaxed_it": {"rev-vdW-DF2": {"lattice_longer_by_percent": 0.5, "bond_from_its_P_to_Ru_ang": 2.3}, "vdW-DF2": {"lattice_longer_by_percent": 3.6, "bond_from_its_P_to_Ru_ang": 2.37}, "RPBE": {"lattice_longer_by_percent": 1.4, "bond_from_its_P_to_Ru_ang": 2.32}}, "orbital_levels_from_the_vacuum_eV": {"about": "An empty level within 1.2 eV of the vacuum is left out.", "r²SCAN+rVV10": {"free_adsorbate": {"highest_filled": -6.95}}}, "runs_below": "They are those on the slab with its adsorbate, and any that ran out of memory. The references' had like inputs, and are left out with their warnings. The first steps were stopped after six on purpose, which the DFT code can call a failure.", "run_times": ["relaxations with a learned potential, and not DFT, 2 runs (68 atoms): 1 to 22 s each on one shared H100.", "anneals by molecular dynamics, and relaxations with a learned potential, and not DFT (68 atoms): 25 s on one shared H100.", "search for poses with the learned potential PET-MAD-S 1.6.0 and D3 (68 atoms): 573 s on 16 vCPUs (AMD EPYC).", "r²SCAN+rVV10 first steps from several poses in the DFT code, 4 runs (68 atoms): 232 to 560 s each on 8 vCPUs (AMD EPYC).", "r²SCAN+rVV10 relaxation, 3 runs (68 atoms): 159 to 177 s each on 8 vCPUs (AMD EPYC).", "r²SCAN+rVV10 forces at displaced structures, for vibrations, in the DFT code (68 atoms): 1,656 s on 8 vCPUs (AMD EPYC).", "r²SCAN+rVV10 single point, 2 runs (68 atoms): 220 to 409 s each on 8 vCPUs (AMD EPYC).", "rev-vdW-DF2 relaxation, 2 runs (68 atoms): 55 to 92 s each on 8 vCPUs (AMD EPYC).", "rev-vdW-DF2 single point, 2 runs (68 atoms): 53 to 59 s each on 8 vCPUs (AMD EPYC).", "vdW-DF2 relaxation, 2 runs (68 atoms): 83 to 160 s each on 8 vCPUs (AMD EPYC).", "vdW-DF2 single point, 2 runs (68 atoms): 68 to 99 s each on 8 vCPUs (AMD EPYC).", "RPBE relaxation, 2 runs (68 atoms): 43 to 69 s each on 8 vCPUs (AMD EPYC).", "RPBE single point, 2 runs (68 atoms): 58 to 68 s each on 8 vCPUs (AMD EPYC)."]}